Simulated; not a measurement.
{"formula": "MoSeS", "space_group": "P-3m1", "property": "one free layer's structure and bands, and the energy to peel it off the crystal", "method": {"name": "r²SCAN+rVV10", "program": "dft", "known_error": "In our tests its exfoliation energies lay within the wide scatter of measurements for three crystals and 35% under the one measurement for a fourth, the gaps of 11 monolayers were on average a fifth narrower than tunnelling spectra give on a substrate (which itself narrows them), and the ionisation energies of three dichalcogenides were within 0.15 eV of the usual values on a substrate, so that with the narrow gaps their affinities came out 0.4 to 0.6 eV too large, while wide-gap BN's ionisation energy was 1.5 eV too small."}, "notes": ["The layer is polar, so its ionisation energies and affinities are for its lower face and then its upper one, by the heights in its structure.", "The layer's values leave out spin–orbit coupling.", "The shortest contact between the crystal's layers is S–S.", "The layer was relaxed with about 14 Å of vacuum between its images, keeping its symmetry, and wasn't tested for distortions or unstable vibrations. Its cell is converged to about 0.3% by its stress, with any steps made between relaxations in fixed cells.", "The space group and the ground state are the bulk crystal's, as are the sizes of the errors in the later notes, though their warnings about the method hold for the layer too."], "caution": "Some of these results are doubtful; see the notes after them.", "values": {"exfoliation_energy_meV_per_Å2": 22.9, "exfoliation_energy_meV_per_atom": 69, "layer_band_gap_eV": 1.66, "layer_gap_is_direct": null, "layer_least_direct_gap_eV": 1.69, "layer_least_direct_gap_at": "K", "layer_ionisation_energy_eV": [6.25, 5.51], "layer_electron_affinity_eV": [4.59, 3.85], "layer_step_in_vacuum_level_eV": 0.74, "layer_magnetic_order": "none", "layer_thickness_between_outermost_nuclei_Å": 3.21, "layer_strain_when_freed_percent": 0.0, "layer_spacing_in_the_crystal_Å": 6.39, "shortest_contact_between_layers_Å": 3.61}, "structure": {"free_layer": {"layer_group_in_its_standard_setting": "p3m1", "cell": {"a": 3.238, "b": 3.238, "gamma": 120.0}, "columns": ["element", "x", "y", "height_Å"], "atoms": [["Mo", 0.6667, 0.3333, -0.084], ["Se", 0.3333, 0.6667, 1.606], ["S", 0.3333, 0.6667, -1.606]], "relaxed_in": "r²SCAN+rVV10"}, "bulk_crystal": {"cell": {"a": 3.238, "c": 12.775}, "sites": [["Mo", "2d", "1/3", "2/3", 0.2401], ["Se", "2d", "1/3", "2/3", 0.6276], ["S", "2d", "1/3", "2/3", 0.8791]], "relaxed_in": "r²SCAN+rVV10", "starting_structure": "a calculated one from the Open Quantum Materials Database"}}, "ground_state": {"method": "r²SCAN+rVV10", "program": "dft", "energy_above_hull_meV_per_atom": 10, "magnetic_order": "none"}, "notes_on_the_results": {"notes": ["The layer's gap comes out indirect, with its valence top at Γ and its conduction bottom at K, but by under 0.1 eV, too little for the method to settle.", "The layer's gap in HSE06 isn't given, since that is set up only for a layer with a gap of its own whose two faces' vacuum levels differ by under 0.5 eV.", "The remaining notes are on the crystal's structure and ground state.", "At its size, the gap in r²SCAN+rVV10 is typically 20 to 40% too narrow, by our tests, and can be under half the real one."]}, "run_times": {"this_property": ["r²SCAN+rVV10 single point, 10 runs: from 4 s (3 atoms, 100 k-points, cell with vacuum) to 15 s (6 atoms, 300 k-points) on 4 vCPUs, summing to 88 s.", "r²SCAN+rVV10 relaxation in a fixed cell, 2 runs (3 atoms, 100 k-points, cell with vacuum, 4 steps): 6 s each on 4 vCPUs (AMD EPYC).", "r²SCAN+rVV10 single point with band energies, 2 runs (3 atoms, 49 k-points, cell with vacuum): 5 s (bands at 16 k-points) and 11 s (bands at 72 k-points) on 4 vCPUs (AMD EPYC).", "Together these used 7.7 vCPU-minutes."]}}